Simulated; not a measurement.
{"formula": "Na3Hg2F8", "space_group": "C2/m", "property": "magnetic ground state among collinear orders", "method": {"name": "r²SCAN", "program": "dft", "known_error": "On oxides and halides that come out as metals without a U in our tests, it told rightly whether a magnet has a net moment or is an antiferromagnet in 25 of 44, and gave moments to 32 of 38 that have no magnetic order. Its competing phases and elements may have used any of our builds. Put on one zero, their energies agreed within 0.13 meV per atom in nine of ten, but about one magnetic run in fifty ended in another state."}, "notes": ["The moments are spins alone, and a site's is that within a sphere whose radius is about 0.4 of its atom's shortest bond.", "A label such as F1 counts that element's sites, in the structure's order.", "The values with spin–orbit coupling rest on a further run, with no atom moved and the spins started along c. All the others leave it out.", "Without a U, r²SCAN can turn an insulating oxide or halide with moments into a metal.", "r²SCAN can give a metal moments that are too large, or that the real one lacks, and can choose the wrong order."], "caution": "Some of these results are doubtful; see the notes after them.", "values": {"magnetic_order": "ferromagnetic", "kind_of_order_is_decided_in_this_method": false, "net_moment_μB_per_formula_unit": 1.0, "magnetisation_T": 0.063, "site_moments_μB": {"Hg": 0.16, "F1": 0.1, "F2": 0.1, "F3": 0.08}, "spin_polarisation_at_fermi_level_percent": -100, "whole_band_gap_of_the_insulating_spin_eV": 3.4, "with_spin_orbit": {"sizes_of_spin_moments_μB": {"Hg": 0.16}, "net_spin_moment_μB_per_formula_unit": 0.96}, "without_it_on_the_same_k_points": {"sizes_of_spin_moments_μB": {"Hg": 0.16}, "net_spin_moment_μB_per_formula_unit": 1.0}, "list_of_orders": [{"order": "parallel spins", "energy_meV_per_magnetic_atom": 0}, {"order": "spins opposed in all of the Hg–Hg pairs at 3.76 Å and all at 3.79 Å", "energy_meV_per_magnetic_atom": 2.7}, {"order": "spins opposed in all of the Hg–Hg pairs at 3.76 Å and none at 3.79 Å", "energy_meV_per_magnetic_atom": 3.2}, {"order": "spins opposed in none of the Hg–Hg pairs at 3.76 Å and all at 3.79 Å", "energy_meV_per_magnetic_atom": 5.8}]}, "structure": {"cell": {"a": 9.714, "b": 7.101, "c": 5.413, "beta": 94.02}, "sites": [["Na", "2a", 0, 0, 0], ["Na", "4h", 0, 0.2426, 0.5], ["Hg", "4i", 0.3072, 0, 0.9383], ["F", "4i", 0.1283, 0, 0.6791], ["F", "4i", 0.4525, 0, 0.2542], ["F", "8j", 0.1511, 0.2064, 0.1716]], "relaxed_in": "r²SCAN", "starting_structure": "a calculated one from the Alexandria database"}, "ground_state": {"method": "r²SCAN", "program": "dft", "energy_above_hull_meV_per_atom": 50}, "notes_on_the_results": {"notes": ["By their coarse meshes of k-points, the list's energies can be several meV off.", "The polarisation is averaged over about 0.1 eV, and is negative since it favours the minority spin.", "The magnetic order is undecided, since the lowest states are too close to rank with confidence. One of them has opposed spins and no net moment, and the values are for another.", "This is the lowest state found from 13 collinear starts. The list's distances and energies, per Hg, are from rougher runs with fewer k-points, on the structure relaxed from parallel spins. With the full k-points, and relaxed only where that promised a gain, the best other state lies 2.8 meV per Hg higher. The list leaves out further states, from +6.3 up.", "It is a half-metal, with its gap in the majority spin."]}}